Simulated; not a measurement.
{"formula": "K2GeF6", "space_group": "P-3m1", "property": "point defect", "of": {"defect": "Co on Ge's site"}, "method": {"name": "r²SCAN supercell at one k-point, searched from several starting structures in PBEsol, corrected for its size, and set against HSE06's band edges", "program": "VASP 6.6.1, with our DFT code for the band edges and the permittivity, and pydefect 0.10.1 for the correction", "known_error": "Twenty-nine levels of Ti to Cu, nearly all in tetrahedral semiconductors, were 0.2 eV from measured ones on average, but both in gaps of over 3.5 eV were 0.8 too high; formation energies were 0.5 eV off for Schottky and Frenkel pairs, nearly all in halides, and a like calculation of neutral oxygen vacancies was 0.8 eV off."}, "notes": ["Charges from +3 to −3 were calculated, in a supercell of 54 atoms whose images lie 9.7 Å apart. There, at one mean-value k-point, away from Γ, VASP relaxed 35 defect structures with PBEsol, and then, with r²SCAN, the best at each charge that the defect held. A relaxation stops, often at its first step in the second functional, once it is predicted to gain under 4 meV more in the first or 8 meV in the second, and that gain is counted. One that runs out of steps may have up to 50 meV left. The size correction (after Kumagai and Oba) uses a static permittivity of 5.7 to 7.5 by axis.", "Only the nearest neighbours are listed, so longer bonds may be left out.", "The remaining notes are on the crystal's structure and ground state.", "The gap of a halide in r²SCAN is typically 25 to 35% too narrow, by our tests."], "caution": "Some of these results are doubtful; see the notes after them.", "values": {"stable_charges": null, "transition_levels": null, "formation_energy_with_fermi_level_at_valence_band_top_eV": null, "formation_energy_with_fermi_level_in_mid_gap_eV": null}, "structure": {"cell": {"a": 5.61, "c": 4.614}, "sites": [["K", "2d", "1/3", "2/3", 0.2991], ["Ge", "1a", 0, 0, 0], ["F", "6i", 0.1539, 0.8461, 0.7805]], "relaxed_in": "r²SCAN", "starting_structure": "a measured one from the Crystallography Open Database"}, "ground_state": {"method": "r²SCAN", "program": "our DFT code", "energy_above_hull_meV_per_atom": 0, "magnetic_order": "none"}, "notes_on_the_results": {"notes": ["The band edges are HSE06's, by our DFT code, 8.7 eV apart. Aligned by the mean electrostatic potential, HSE06's valence-band top lies 1.13 eV below r²SCAN's, and its conduction-band bottom 0.37 eV above r²SCAN's, whose gap is 7.24 eV with the supercell's settings. Unless it is said below, a deep level stays put while those edges move, so its depth changes by that edge's shift.", "The defect's levels aren't settled, since at a charge of +3 and −3 a run didn't finish or didn't settle.", "The study goes on without counting those runs of the defect, so none of the numbers below is settled. That leaves no calculated state at a charge of +3, though one there may be stable. It may lie far lower, so any formation energy below may be far too high, and any charge beyond those that were calculated is a guess. As the Fermi level rises through the gap, the defect's charge goes from +1 to 0, then −1, then −2, then −3. (+1/0) lies 1.45 eV above the valence-band top and 7.29 eV below the conduction-band bottom. (0/−1) lies 4.12 eV above the valence-band top and 4.62 eV below the conduction-band bottom. (−1/−2) lies 6.85 eV above the valence-band top and 1.90 eV below the conduction-band bottom. (−2/−3) lies 6.86 eV above the valence-band top and 1.88 eV below the conduction-band bottom.", "At a charge of −1, it has 6 F at 1.85 Å, where Ge had 6 F at 1.81 Å. At a charge of −2, with three unpaired electrons and 92% of the atoms' spin on one Co, it has 6 F at 2.03 Å, where Ge had 6 F at 1.81 Å. At a charge of 0, with one unpaired electron and 92% of the atoms' spin on one Co, it has 6 F at 1.79 Å, where Ge had 6 F at 1.81 Å. At a charge of +1, with two unpaired electrons and 74% of the atoms' spin on one Co, it has 6 F at 1.76 Å, where Ge had 6 F at 1.81 Å. At a charge of −3, it has 6 F at 1.85 Å, where Ge had 6 F at 1.81 Å.", "Formation energy, not settled: −0.10 eV with the Fermi level in mid-gap (−1.30 eV at the valence-band top and −8.25 eV at the conduction-band bottom), under the conditions of growth that favour the defect most, with chemical potentials, counted from the elements at 0 K, of −5.36 eV for Co and −9.24 eV for Ge, in equilibrium with solid K₂CoF₆ (structure by analogy). Where the energy is below zero, the defect would form until it had moved the Fermi level.", "At a charge of 0 the defect can capture an electron from the conduction-band bottom, which frees 4.62 eV. Its luminescence isn't settled, since its levels aren't, so these numbers are only for information. The atoms then move, by 2.5 amu^½ Å in mass-weighted distance, and give 1.28 eV to phonons, so the emission peaks at 3.34 eV. Of that relaxation, 0.71 eV is the correction for the cell's size, mostly for the ions' polarisation beyond it. The motion and its forces are only those within the cell. By the forces that set off that motion, the phonons' mean energy is 58 meV, and so the Huang–Rhys factor is 22. That makes the band 0.64 eV wide at half its height in the cold, and 0.71 eV at 300 K. The two states' parabolas cross 2.2 eV up, which is the classical barrier to capture without light. Any error in HSE06's gap passes into these energies.", "At a charge of +3, +1, −2 and −3 at least one starting structure didn't settle, or rearranged the whole cell, and is left out. Where Co has a partly filled d or f shell, its levels are less sure, since r²SCAN misplaces such a shell."]}, "run_times": {"this_property": ["Our DFT code, r²SCAN single point (9 atoms, 80 k-points): 5 s on 4 vCPUs (AMD EPYC).", "Our DFT code, HSE06 single point with band energies (9 atoms, 48 k-points, bands at 2 k-points): 18 s on 16 vCPUs (AMD EPYC).", "Our DFT code, r²SCAN single point with band energies (9 atoms, 175 k-points, bands at 4 k-points): 7 s on 4 vCPUs (AMD EPYC).", "Our DFT code, r²SCAN DFPT Γ-point phonons, permittivity and Born charges with their ground state (9 atoms, 80 k-points, further k-points of its own for the field's response): 13 s on 16 vCPUs (AMD EPYC).", "pydefect, finite-size charge corrections, 36 runs: 2 to 3 s each on 4 vCPUs, summing to 81 s.", "Its runs, timed or not, include those on the perfect crystal, and any on an element, but not those behind its hull of competing phases."]}}